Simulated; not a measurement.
{"formula": "HgPu(SO4)2", "space_group": "C2/m", "property": "magnetic ground state among collinear orders", "method": {"name": "r²SCAN+rVV10", "program": "dft", "known_error": "On compounds of Ce, Yb and the actinides in our tests, it told rightly whether a magnet has a net moment or is an antiferromagnet in 29 of 41, and gave moments to 30 of 43 that have no magnetic order."}, "notes": ["The moments are spins alone, and a site's is that within a sphere whose radius is about 0.4 of its atom's shortest bond.", "The values with spin–orbit coupling rest on a further run, with no atom moved and the spins started along c. All the others leave it out. A small change in an actinide's spin doesn't show that the coupling matters little.", "The polarisation is averaged over about 0.1 eV.", "A partly filled 5f shell has several states in r²SCAN, and a calculation can end in one that is up to 0.1 eV per atom above the lowest, with another gap and another ranking of the magnetic orders. An order of the 5f electrons can distort a crystal far more here than it really does: in our tests it strained a cubic one by 3.5%.", "The moments on plutonium are the spins alone, without the orbital moment, which opposes the spin and is usually as large or larger. The real moments on plutonium, and their order, may be quite different, or they may vanish.", "r²SCAN+rVV10 can give a metal moments that are too large, or that the real one lacks, and can choose the wrong order."], "caution": "Some of these results are doubtful; see the notes after them.", "values": {"magnetic_order": "ferromagnetic", "kind_of_order_is_decided_in_this_method": false, "net_moment_μB_per_formula_unit": 4.0, "magnetisation_T": 0.23, "site_moments_μB": {"Hg": -0.16, "Pu": 3.81}, "spin_polarisation_at_fermi_level_percent": 100, "whole_band_gap_of_the_insulating_spin_eV": 1.95, "with_spin_orbit": {"sizes_of_spin_moments_μB": {"Hg": 0.13, "Pu": 3.6}, "net_spin_moment_μB_per_formula_unit": 3.84}, "without_it_on_the_same_k_points": {"sizes_of_spin_moments_μB": {"Hg": 0.16, "Pu": 3.81}, "net_spin_moment_μB_per_formula_unit": 4.0}, "list_of_orders_from_another_structure_or_filling": [{"order": "parallel spins", "energy_meV_per_magnetic_atom": 0}, {"order": "spins opposed in half of the Pu–Pu pairs at 5.66 Å and none at 7.17 Å", "energy_meV_per_magnetic_atom": 2.4}, {"order": "spins opposed in all of the Pu–Pu pairs at 5.66 Å and none at 7.17 Å", "energy_meV_per_magnetic_atom": 3.8}, {"order": "spins opposed in none of the Pu–Pu pairs at 5.66 Å and all at 7.17 Å", "energy_meV_per_magnetic_atom": 7.0}]}, "structure": {"cell": {"a": 9.728, "b": 5.804, "c": 7.173, "beta": 91.38}, "sites": [["Hg", "2a", 0, 0, 0], ["Pu", "2c", 0, 0, 0.5], ["S", "4i", 0.3377, 0, 0.2587], ["O", "4i", 0.2041, 0, 0.3589], ["O", "4i", 0.3198, 0, 0.0605], ["O", "8j", 0.085, 0.2931, 0.6736]], "relaxed_in": "r²SCAN+rVV10", "starting_structure": "a calculated one from the Alexandria database"}, "ground_state": {"method": "r²SCAN+rVV10", "program": "dft", "energy_above_hull_meV_per_atom": 109}, "notes_on_the_results": {"notes": ["By their coarse meshes of k-points, the list's energies can be several meV off.", "The runs in the list of orders had another structure, spin state or filling of the orbitals than the ground state, so their energies don't measure the coupling of its spins.", "The crystal's relaxation began in space group P-3m1 with 12 atoms in the primitive cell, and didn't keep that symmetry.", "The crystal's strongest bonds, judged by their lengths, formed layers before its relaxation, and now form a three-dimensional network.", "The magnetic order is undecided, since the lowest states are too close to rank with confidence. One of them has opposed spins and no net moment, and the values are for another.", "This is the lowest state found from 15 collinear starts. The list's distances and energies, per Pu, are from rougher runs with fewer k-points, on one structure close to the final one. With the two compared states relaxed and with the full k-points, the best other state lies 2.1 meV per Pu higher. The list leaves out further states, from +9.2 up.", "The starting structure's symmetry leaves electrons in a partly filled degenerate level, so strains that split it were tried too, and led to this state.", "Parallel spins gain 93 meV per Pu on leaving the crystal's symmetry, under which the electrons share a degenerate level's orbitals equally. That comes from filling some of those orbitals rather than others, together with the distortion, and mostly from the filling if the atoms hardly move.", "Spin–orbit coupling, which the search of orders leaves out, splits an f shell's levels by itself, so the real crystal may gain nothing by distorting.", "It is a half-metal, with its gap in the minority spin. r²SCAN puts the filled 5f levels of plutonium too high and the empty ones too low, which can close a gap, and then makes its magnetic order and spin polarisation unreliable. Such salts are usually insulators, so the real crystal may well have a gap."]}}